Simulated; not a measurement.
{"formula": "TbB4", "space_group": "P4/mbm", "property": "the elastic constants, and the bulk, shear and Young's moduli", "method": {"name": "small strains, starting from the crystal as relaxed in revPBE", "program": "our DFT code", "run_in": "revPBE", "as_run": ["Our DFT code strained the relaxed crystal, in revPBE."], "in_general": "The cell is strained slightly along each independent direction, its atoms are relaxed, and the elastic constants are read from the stresses, in the ground state's own method and magnetic order. The moduli are Hill's means for a dense polycrystal at 0 K. They say how a perfect crystal gives at first, and nothing of when it yields or breaks. Our DFT code, VASP or ABINIT gives the forces and stresses, and our own scripts fit the constants to them. Outside our DFT code they also relax the atoms, and they correct VASP's stress for its cutoff.", "caveats": ["Our PAW files hold the 4f electrons of Tb in the core, as those of a trivalent ion, so its 4f moments and levels are left out unless a method treats that shell by name."]}, "notes": ["Our DFT code strained the relaxed crystal, in revPBE."], "structure": {"cell": {"a": 7.152, "c": 4.054}, "sites": [["Tb", "4g", 0.1822, 0.6822, 0], ["B", "4e", 0, 0, 0.2031], ["B", "4h", 0.4128, 0.9128, 0.5], ["B", "8j", 0.0387, 0.1759, 0.5]], "relaxed_in": "revPBE", "starting_structure": "a measured one from the Crystallography Open Database"}, "values": {"bulk_modulus_in_GPa": 174, "shear_modulus_in_GPa": 140, "Young's_modulus_in_GPa": 330}, "notes_on_the_results": {"notes": ["Elastic constants in GPa (atoms relaxed under strains of about 2%, x along a and y in the plane of a and b): C₁₁ = 432, C₁₂ = 75.5, C₁₃ = 33.1, C₃₃ = 421, C₄₄ = 107, C₆₆ = 128.", "A polycrystal, by Hill's mean: bulk modulus 174 GPa, shear modulus 140 GPa, Young's modulus 330 GPa, Poisson's ratio 0.18."]}, "run_times": {"this_calculation": ["Our DFT code, revPBE relaxation in a fixed cell for the elastic constants, 4 runs (20 atoms, 1,700 k-points): from 52 s (5 steps) to 3.8 min (6 steps) on 16 vCPUs, summing to 7.8 min."]}}